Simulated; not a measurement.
{"formula": "Na2YNpSe4", "space_group": "P2/m", "property": "Bader charges", "method": {"name": "r²SCAN+rVV10, with Bader's analysis of the density", "program": "our DFT code", "known_error": "In our tests on over 100 crystals, our DFT code's and VASP's mean charges of an element differed by 0.01 e in the median, and by about 0.3 e at most, in perchlorates, where our DFT code's match a calculation with all the electrons."}, "notes": ["A Bader charge is not an oxidation state: in a salt it's usually smaller, and in an alloy it also counts how the atoms share the space.", "Our own script averages the atoms' charges, and gives any maximum of the density on a bond between two like atoms of a non-metal or metalloid to those atoms.", "The values leave out spin–orbit coupling.", "The remaining notes are on the crystal's structure and ground state.", "A partly filled 5f shell has several states in r²SCAN, and a calculation can end in one that is up to 0.1 eV per atom above the lowest, with another gap and another ranking of the magnetic orders.", "The ground state's moments on neptunium are the spins alone, without the orbital moments that spin–orbit coupling brings. The real moments on neptunium, and their order, may be quite different, or they may vanish.", "r²SCAN puts the filled 5f levels of neptunium too high and the empty ones too low, so the real gap may be much wider than r²SCAN's.", "With spin–orbit coupling a gap in r²SCAN+rVV10 is usually too narrow, so it needn't be nearer the real one than the gap without.", "r²SCAN+rVV10 can choose the wrong magnetic order, or give one to a crystal that really has none."], "structure": {"cell": {"a": 7.244, "b": 4.177, "c": 7.26, "beta": 109.43}, "sites": [["Na", "1a", 0, 0, 0], ["Na", "1e", 0.5, 0.5, 0], ["Y", "1f", 0, 0.5, 0.5], ["Np", "1g", 0.5, 0, 0.5], ["Se", "2m", 0.2391, 0, 0.7345], ["Se", "2n", 0.248, 0.5, 0.2632]], "relaxed_in": "r²SCAN+rVV10", "starting_structure": "a calculated one from the Alexandria database"}, "values": {"mean_charges_e": {"Na": 0.86, "Y": 1.96, "Np": 1.79, "Se": -1.37}, "mean_basin_volumes_Å3": {"Na": 9.6, "Y": 15.3, "Np": 21.8, "Se": 37.7}}, "ground_state": {"method": "r²SCAN+rVV10", "program": "our DFT code", "energy_above_hull_meV_per_atom": 3, "magnetic_order": "antiferromagnetic", "kind_of_order_is_decided_in_this_method": false}, "run_times": {"this_property": ["Our DFT code, r²SCAN+rVV10 single point with Bader charges (16 atoms, 112 k-points, spin-polarised): 4.3 min on 16 vCPUs (Intel Xeon)."]}}